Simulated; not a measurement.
{"formula": "TaWSe4", "space_group": "P-6m2", "property": "band gap", "method": {"name": "HSE06, without phonons or spin–orbit coupling", "program": "dft", "known_error": "In our tests HSE06 left no gap in two magnets that are measured to have one of about 1 eV or more."}, "notes": ["The calculation keeps the crystal's symmetry, so it could miss a gap that needs orbitals or charges to order, or atoms to pair.", "Spin–orbit coupling, which is left out, can open a gap in a partly filled 4d or 5d shell.", "An atomic sphere holds only a third to three quarters of a 4d or 5d ion's spin.", "The remaining notes are on the crystal's structure and ground state.", "The magnetic orders were compared without spin–orbit coupling, which is strong on Ta, and can change which is lowest.", "r²SCAN+rVV10 can give a metal moments that are too large, or that the real one lacks, and can choose the wrong order."], "caution": "The crystal's structure or ground state is in some doubt; see the notes after the results.", "values": {"band_gap_eV": 0.0, "sizes_of_the_largest_moments_within_atomic_spheres_μB": {"Ta": 0.36}}, "structure": {"cell": {"a": 3.377, "c": 13.055}, "sites": [["Ta", "1a", 0, 0, 0], ["W", "1d", "1/3", "2/3", 0.5], ["Se", "2g", 0, 0, 0.3745], ["Se", "2h", "1/3", "2/3", 0.1295]], "relaxed_in": "r²SCAN+rVV10", "starting_structure": "a guess, made by putting other elements into a structure that a learned potential had relaxed, and scaling its cell"}, "ground_state": {"method": "r²SCAN+rVV10", "program": "dft", "energy_above_hull_meV_per_atom": 15, "band_gap_eV": 0.0, "band_gap_with_spin_orbit_eV": 0.0, "magnetic_order": "ferromagnetic", "kind_of_order_is_decided_in_this_method": false}, "notes_on_the_results": {"notes": ["Neither spin has a gap at the Fermi level in HSE06.", "The remaining notes are on the crystal's structure and ground state.", "Another structure of this formula, one from our own calculations in space group Pm, lies 15 meV per atom below the crystal.", "The magnetic order is undecided, since the lowest states are too close to rank with confidence."]}, "run_times": {"this_property": ["HSE06 single point with band energies, 2 runs (6 atoms, 128 k-points, bands at 4 k-points, spin-polarised): 55 to 69 s each on 16 vCPUs.", "PBEsol+U single point, 4 runs (6 atoms, 50 k-points, spin-polarised): 4 to 16 s each on 4 vCPUs, summing to 47 s.", "PBEsol+U search for the lowest filling of the orbitals (6 atoms, 50 k-points, spin-polarised, light settings): 1.8 min on 4 vCPUs (Intel Xeon).", "Together these used 44 vCPU-minutes."]}}